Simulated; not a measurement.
{"formula": "RbMnO4", "space_group": "Pnma", "property": "Bader charges", "method": {"name": "r²SCAN, with Bader's analysis of the density", "program": "our DFT code", "known_error": "In our tests on over 100 crystals, our DFT code's and VASP's mean charges of an element differed by 0.01 e in the median, and by about 0.3 e at most, in perchlorates, where our DFT code's match a calculation with all the electrons."}, "notes": ["A Bader charge is not an oxidation state: in a salt it's usually smaller, and in an alloy it also counts how the atoms share the space.", "Our own script averages the atoms' charges, and gives any maximum of the density on a bond between two like atoms of a non-metal or metalloid to those atoms.", "The remaining notes are on the crystal's structure and ground state.", "The gap in r²SCAN is typically 20 to 30% too narrow, by our tests."], "values": {"mean_charges_e": {"Rb": 0.92, "Mn": 2.07, "O": -0.75}, "mean_basin_volumes_Å3": {"Rb": 24.9, "Mn": 7.1, "O": 17.6}}, "structure": {"cell": {"a": 9.574, "b": 5.62, "c": 7.626}, "sites": [["Rb", "4c", 0.1904, 0.25, 0.1513], ["Mn", "4c", 0.0467, 0.25, 0.7058], ["O", "4c", 0.1427, 0.25, 0.5354], ["O", "4c", 0.3855, 0.25, 0.8469], ["O", "8d", 0.0795, 0.0185, 0.8203]], "relaxed_in": "r²SCAN", "starting_structure": "a measured one from the Crystallography Open Database"}, "ground_state": {"method": "r²SCAN", "program": "our DFT code", "energy_above_hull_meV_per_atom": 12, "magnetic_order": "none"}, "run_times": {"this_property": ["Our DFT code, r²SCAN single point with Bader charges (24 atoms, 90 k-points): 37 s on 4 vCPUs (AMD EPYC)."]}}